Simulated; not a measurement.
{"formula": "Ca2As2O7", "space_group": "C2/m", "property": "vacancy", "of": {"defect": "Ca vacancy", "charge": 0}, "method": {"name": "r²SCAN supercell, relaxed in a fixed cell", "program": "dft", "known_error": "In 25 pure metals the vacancy's energy was 0.3 eV from the measured one on average and up to 1.1 eV off, and five vacancies other than O's in compounds with a gap were 0.2 to 1.1 eV too low; no alloy or metallic compound was checked, and of magnetic compounds only two oxides, whose O vacancies were 0.3 and 0.9 eV too high."}, "notes": ["Only the neutral defect was calculated, though in a crystal with a gap a charged one may cost less.", "The remaining notes are on the crystal's structure and ground state.", "A real form can lie above another if it is made at high pressure or temperature. DFT can also misrank two forms, as r²SCAN puts rutile above anatase, and hcp Co above bcc.", "The gap in r²SCAN is typically 20 to 30% too narrow, by our tests."], "caution": "Some of these results are doubtful; see the notes after them.", "values": {"formation_energy_with_its_atom_put_in_its_element_eV": null, "element_as": null, "change_of_net_moment_muB": null}, "structure": {"cell": {"a": 7.064, "b": 9.321, "c": 4.909, "beta": 101.5}, "sites": [["Ca", "4g", 0, 0.3067, 0], ["As", "4i", 0.226, 0, 0.4092], ["O", "2c", 0, 0, 0.5], ["O", "4i", 0.381, 0, 0.7135], ["O", "8j", 0.2341, 0.1494, 0.2237]], "relaxed_in": "r²SCAN", "starting_structure": "a calculated one from the Materials Project"}, "ground_state": {"method": "r²SCAN", "program": "dft", "energy_above_hull_meV_per_atom": 9, "magnetic_order": "none"}, "notes_on_the_results": {"notes": ["Those differ slightly, which adds to the error of any difference between the runs, and can by itself fail a check.", "Its energy isn't settled. Of the 50 atoms over 5.0 Å away, it moves 4 by more than the 0.5 Å that is allowed. The largest such move is O's 0.83 Å, so the supercell may be too small for it, or the crystal unstable. The crystal itself has a lower form, into which the defect lets it relax. With the atom put back, the supercell of 88 atoms relaxes to 3 meV per atom under the crystal, or 0.24 eV in all. There O has moved furthest, by 0.47 Å, and to within 0.1 Å the space group is C2/c. In a supercell of 88 atoms that repeats every 10.9 Å, the calculation gave 11.57 eV for the vacancy, against fcc Ca (space group Fm-3m). The vacancy is set against the supercell relaxed without it, which lies 0.24 eV under the undistorted crystal. The cell's net moment changed by 2.00 μB. A lone vacancy's energy in this crystal may be very different, so nothing here counts as a value. A learned potential (PET-OMat) finds the crystal itself ready to distort, as DFT does, so DFT started from the undistorted crystal. There was no general search for other minima, and one may be lower. Four further starting structures for DFT had a new bond between two of the vacancy's anions. One of those gave the lowest form, though those anions moved apart again. Its lead over the other forms may include the crystal's own gain.", "The remaining notes are on the crystal's structure and ground state.", "The crystal lies 9 meV per atom above another structure of this formula, one built by analogy with a form of Ca₂V₂O₇, in space group P-1."]}, "run_times": {"this_property": ["The learned potential PET-OMat, relaxations of a supercell with a vacancy (87 atoms, 1 defect position): 4.4 min on 16 vCPUs (AMD EPYC).", "r²SCAN relaxation in a fixed cell, 9 runs (4 k-points): from 31 s (88 atoms, 8 steps) to 2.7 min (87 atoms, spin-polarised, 17 steps) on 16 vCPUs (AMD EPYC), summing to 11 min.", "r²SCAN single point, 13 runs: from 27 s (87 atoms, 4 k-points, spin-polarised) to 1.7 min (87 atoms, 18 k-points, spin-polarised) on 16 vCPUs (AMD EPYC), summing to 9.4 min.", "r²SCAN single point, 2 runs (11 atoms): 7 s (32 k-points) and 13 s (144 k-points) on 4 vCPUs (AMD EPYC).", "r²SCAN single point, 6 runs (87 atoms, 4 k-points, spin-polarised): 97 s to 2.0 min each on 16 vCPUs (AMD EPYC), summing to 11 min.", "Together these used 9.7 vCPU-hours.", "Its runs, timed or not, include those on the perfect crystal, but not any shared ones behind its element's energy."]}}